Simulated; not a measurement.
{"formula": "Na3HfF7", "space_group": "Cm", "property": "electric field gradients and quadrupole couplings", "method": {"name": "r²SCAN", "program": "dft", "known_error": "In our tests on 74 crystals, 83 quadrupole couplings of various elements lay typically 10% from the measured ones, and within 25% four times in five, though small ones can be far off."}, "notes": ["The gradients are for atoms at rest. Vzz is the tensor's principal value of largest size. A coupling is the size of eQVzz/h, for the isotope's tabulated quadrupole moment Q (Stone, IAEA, INDC(NDS)-0833, 2021). A site's number counts its element's sites in the structure's order.", "Spin–orbit coupling is left out, which can move the gradients at and beside Hf. In our tests it moved some heavy elements' by next to nothing, and Bi's in Bi₂Se₃ by over half.", "The remaining notes are on the crystal's structure and ground state.", "The gap of a halide in r²SCAN is typically 25 to 35% too narrow, by our tests."], "caution": "Some of these results are doubtful; see the notes after them.", "structure": {"cell": {"a": 7.568, "b": 7.704, "c": 6.193, "beta": 124.07}, "sites": [["Na", "2a", 0, 0, 0], ["Na", "4b", 0.0234, 0.2692, 0.5591], ["Hf", "2a", 0.469, 0, 0.0208], ["F", "2a", 0.1396, 0, 0.7593], ["F", "2a", 0.3607, 0, 0.2621], ["F", "2a", 0.662, 0, 0.8855], ["F", "4b", 0.1724, 0.3252, 0.2989], ["F", "4b", 0.3912, 0.2311, 0.8203]], "relaxed_in": "r²SCAN", "starting_structure": "a calculated one from the Materials Project"}, "values": {"sites": {"Na1": {"Vzz_1e21_V_per_m2": 1.28, "asymmetry": 0.72, "Vzz_axis": "at 88° to its shortest bond (to F)", "isotope": "23Na", "quadrupole_coupling_size_MHz": 3.23, "highest_NQR_line_MHz": 1.75}, "Na2": {"Vzz_1e21_V_per_m2": 0.96, "asymmetry": 0.35, "Vzz_axis": "at 66° to its shortest bond (to F)", "isotope": "23Na", "quadrupole_coupling_size_MHz": 2.42, "highest_NQR_line_MHz": 1.24}, "Hf": {"Vzz_1e21_V_per_m2": 7.09, "asymmetry": 0.11, "isotope": "177Hf", "quadrupole_coupling_size_MHz": 578, "highest_NQR_line_MHz": 124}, "F1": {"Vzz_1e21_V_per_m2": 5.07, "asymmetry": 0.31}, "F2": {"Vzz_1e21_V_per_m2": 4.24, "asymmetry": 0.41}, "F3": {"Vzz_1e21_V_per_m2": 4.25, "asymmetry": 0.82}, "F4": {"Vzz_1e21_V_per_m2": 4.39, "asymmetry": 0.84}, "F5": {"Vzz_1e21_V_per_m2": 4.52, "asymmetry": 0.67}}}, "ground_state": {"method": "r²SCAN", "program": "dft", "energy_above_hull_meV_per_atom": 15, "magnetic_order": "none"}, "notes_on_the_results": {"notes": ["Where the asymmetry is near 1, Vzz's sign and axis say little."]}, "run_times": {"this_property": ["r²SCAN single point with electric field gradients (11 atoms, 294 k-points): 61 s on 4 vCPUs (Intel Xeon)."]}}